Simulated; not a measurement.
{"formula": "GeSe2", "space_group": "I-42d", "property": "point defect", "of": {"defect": "As on Se's site"}, "method": {"name": "r²SCAN+rVV10 supercell at one k-point, searched from several starting structures in PBEsol, corrected for its size, and set against HSE06's band edges, with the energies of the states that are stable or nearly so from a larger supercell of 96 atoms", "program": "VASP 6.6.1, with our DFT code for the band edges and the permittivity, and pydefect 0.10.1 for the correction", "known_error": "Twenty-four acceptors' levels were 0.26 eV from measured ones on average, and mostly too deep; formation energies were 0.5 eV off for Schottky and Frenkel pairs, nearly all in halides, and a like calculation of neutral oxygen vacancies was 0.8 eV off; those tests had no larger supercell, with which 21 acceptors' error fell from 0.22 to 0.16 eV."}, "notes": ["Charges from +1 to −1 were calculated, in a supercell of 48 atoms whose images lie 11.6 Å apart. There, at one mean-value k-point, away from Γ, VASP relaxed 13 defect structures with PBEsol, and then, with r²SCAN+rVV10, the best at each charge that the defect held. A relaxation stops, often at its first step in the second functional, once it is predicted to gain under 4 meV more in the first or 8 meV in the second, and that gain is counted. One that runs out of steps may have up to 50 meV left. The size correction (after Kumagai and Oba) uses a static permittivity of 9.4 to 10.5 by axis.", "Only the nearest neighbours are listed, so longer bonds may be left out.", "The remaining notes are on the crystal's structure and ground state.", "The gap in r²SCAN+rVV10 is typically 20 to 30% too narrow, by our tests."], "structure": {"cell": {"a": 5.796, "c": 9.631}, "sites": [["Ge", "4a", 0, 0, 0], ["Se", "8d", 0.2475, 0.25, 0.125]], "relaxed_in": "r²SCAN+rVV10", "starting_structure": "a calculated one from the Materials Project"}, "values": {"host_band_gap_eV": 2.37, "stable_charges": [1, 0, -1], "transition_levels": [{"charges": "+1/0", "above_valence_band_eV": 0.34, "below_conduction_band_eV": 2.03}, {"charges": "0/-1", "above_valence_band_eV": 1.25, "below_conduction_band_eV": 1.12}], "formation_energy_with_fermi_level_at_valence_band_top_eV": {"+1": 0.61, "0": 0.95, "-1": 2.21}, "formation_energy_with_fermi_level_in_mid_gap_eV": 0.95, "growth_for_these_energies": {"favours_the_defect": "most", "chemical_potentials_from_elements_at_0_K_eV": {"As": -0.13, "Se": -0.42}, "in_equilibrium_with": ["solid GeAsSe from the Materials Project"]}, "unpaired_electrons": {"+1": 0, "0": 1, "-1": 0}, "capture_of_a_carrier": {"charge_before": -1, "captures": "hole", "zero_phonon_line_eV": 1.25, "relaxation_energy_eV": 0.23, "mean_phonon_energy_meV": 29, "huang_rhys_factor": 8.0, "classical_barrier_to_nonradiative_capture_eV": 1.11, "emission_peak_if_radiative_eV": 1.02, "emission_width_at_300_K_eV": 0.27}}, "ground_state": {"method": "r²SCAN+rVV10", "program": "our DFT code", "energy_above_hull_meV_per_atom": 0, "magnetic_order": "none"}, "notes_on_the_results": {"notes": ["Aligned by the mean electrostatic potential, HSE06's valence-band top lies 0.26 eV below r²SCAN+rVV10's, and its conduction-band bottom 0.30 eV above r²SCAN+rVV10's, whose gap is 1.80 eV with the supercell's settings. Unless it is said below, a deep level stays put while those edges move, so its depth changes by that edge's shift.", "With r²SCAN+rVV10, VASP also relaxed the states that are stable or nearly so in a larger supercell, of 96 atoms whose images lie 15.1 Å apart, and corrected them likewise. That changed their energies by +0.02 eV at +1, −0.01 eV at 0 and +0.03 eV at −1. The results include those changes, while the structures, the relaxation that follows a capture and any other state's energy are the first cell's. Counting from the valence-band top, the first cell alone gave (+1/0) at 0.38 eV; (0/−1) at 1.21 eV.", "At a charge of −1, it has 2 Ge at 2.35 Å, where Se had 2 Ge at 2.37 Å. At a charge of 0, with one unpaired electron and 66% of the atoms' spin on one As, it has 2 Ge at 2.44 Å, where Se had 2 Ge at 2.37 Å. At a charge of +1, it has 2 Ge at 2.50 to 2.65 Å and 1 Se at 2.62 Å, where Se had 2 Ge at 2.37 Å, and lies 0.8 Å off the site, and one Se atom has moved 1.0 Å towards the defect's site.", "At a charge of −1 the defect can capture a hole from the valence-band top, which frees 1.25 eV. The atoms then move, by 4.1 amu^½ Å in mass-weighted distance, and give 0.23 eV to phonons, so the emission peaks at 1.02 eV. Of that relaxation, 0.07 eV is the correction for the cell's size, mostly for the ions' polarisation beyond it. The motion and its forces are only those within the cell. By the forces that set off that motion, the phonons' mean energy is 29 meV, and so the Huang–Rhys factor is 8.0. That makes the band 0.20 eV wide at half its height in the cold, and 0.27 eV at 300 K. The two states' parabolas cross 1.1 eV up, which is the classical barrier to capture without light. Any error in HSE06's gap passes into these energies. Stiff modes rule the phonons' mean energy, so the Huang–Rhys factor is a lower bound. In our tests in GaN, this method's emission peaks were 0.15 to 0.9 eV too low.", "With the Fermi level less than 0.16 eV below the conduction-band bottom its energy is below zero, so it would form until it had pushed the Fermi level back."]}, "run_times": {"this_property": ["Our DFT code, r²SCAN single point, 2 runs (6 atoms): 5 s (75 k-points) and 11 s (245 k-points) on 4 vCPUs (Intel Xeon 6975P-C).", "Our DFT code, r²SCAN single point with band energies, 3 runs (6 atoms): from 4 s (5×5×5 k-mesh, bands at 4 k-points) to 8 s (75 k-points, bands at 29 k-points) on 4 vCPUs, summing to 18 s.", "Our DFT code, HSE06 single point with band energies (6 atoms, 75 k-points, bands at 8 k-points): 40 s on 16 vCPUs (AMD EPYC).", "Our DFT code, r²SCAN DFPT Γ-point phonons, permittivity and Born charges with their ground state (6 atoms, 5×5×5 k-mesh, 5×5×5 k-mesh for the density and further k-points of its own for the field's response): 64 s on 4 vCPUs (Intel Xeon 6975P-C).", "pydefect, finite-size charge corrections, 15 runs: 2 s each on 4 vCPUs (AMD EPYC), summing to 30 s.", "Its runs, timed or not, include those on the perfect crystal, and any on an element, but not those behind its hull of competing phases."]}}